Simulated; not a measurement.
{"formula": "Cs4ErY3Se8", "space_group": "R-3m", "property": "relaxed structure and formation energy", "method": {"name": "r²SCAN+rVV10", "program": "our DFT code"}, "notes": ["A learned potential took the relaxation's first steps, and DFT finished it. No distortion of lower symmetry was looked for, except any that an order of spins or orbitals brings, so the crystal may be unstable against one.", "The hull is built from a list of measured and predicted phases of these elements, in the same method. Most of those were relaxed by a learned potential and then loosely by DFT, which in a few left the potential's cell as it was.", "A label such as Cs1 counts that element's sites, in the structure's order.", "The formation energy is relative to bcc Cs, hcp Er (taken without spin, though weak 5d moments would lower that metal by about 20 meV per atom in r²SCAN with 4f frozen), hcp Y (ferromagnetic in r²SCAN+rVV10, unlike the real metal; the moments lower that metal by about 40 meV per Y atom) and trigonal Se.", "Our list of phases has no other structure of this formula, so none was compared.", "Er is calculated as trivalent, with its 4f electrons held in the core, so their moment and levels are left out. Its PAW file is pslibrary's, regenerated with an added f projector that was set by agreement with VASP.", "Holding 4f in the core leaves false steps in formation energy from one lanthanide to the next. The energy above the hull mostly cancels these steps. A frozen 4f shell overstates the lanthanides' contraction. In our r²SCAN tests against measured cells, insulators' volumes were typically 2% too large with Pr or Nd and 1 to 2% too small with Dy to Tm, against 0.5% too large with Y, La or Lu.", "The gap in r²SCAN+rVV10 is usually too narrow, but the 4f levels that are left out, above all Pr's and Tb's, can really lie inside a wide gap, and make the real one narrower still."], "caution": "Some of these results are doubtful; see the notes after them.", "values": {"formation_energy_eV_per_atom": -2.042, "energy_above_hull_meV_per_atom": 0, "band_gap_eV": 2.13, "density_g_per_cm3": 5.22, "volume_Å3_per_atom": 31.77, "magnetic_order_without_4f_moments": "none", "dimensions_of_bonding": 3, "is_polar": false, "nearest_neighbours_Å": {"Er–Se": 2.86, "Y–Se": 2.88, "Cs–Se": 3.55}, "neighbours": {"Cs1": "6 Se at 3.57 Å", "Cs2": "6 Se (4 at 3.55 and 2 at 3.56 Å)", "Er": "6 Se at 2.86 Å [ErSe₆ octahedron, angles 86 to 94°]", "Y": "6 Se (2 at 2.88 and 4 at 2.89 Å) [YSe₆ octahedron, angles 86 to 94°]", "Se1": "3 Y at 2.88 Å and 3 Cs at 3.56 Å", "Se2": "1 Er at 2.86 Å, 2 Y at 2.89 Å and 3 Cs (2 at 3.55 and 1 at 3.57 Å)"}, "lowest_mixture_of_other_formulas": [{"formula": "CsYSe2", "space_group": "R-3m", "share_of_atoms": 0.75, "formation_energy_eV_per_atom": -2.045, "structure_is_by_analogy": true}, {"formula": "CsErSe2", "space_group": "R-3m", "share_of_atoms": 0.25, "formation_energy_eV_per_atom": -2.033, "structure_is_by_analogy": true}], "energy_above_that_mixture_meV_per_atom": 0}, "structure": {"cell": {"a": 8.405, "c": 24.932}, "sites": [["Cs", "3a", 0, 0, 0], ["Cs", "9e", 0.5, 0, 0], ["Er", "3b", 0, 0, 0.5], ["Y", "9d", 0.5, 0, 0.5], ["Se", "6c", 0, 0, 0.2291], ["Se", "18h", 0.1653, 0.8347, 0.5621]], "relaxed_in": "r²SCAN+rVV10", "before_relaxation": {"source": "a calculated one from the Alexandria database", "space_group": "R-3m", "cell": {"a": 8.523, "c": 25.115}, "sites": [["Cs", "3a", 0, 0, 0], ["Cs", "9e", 0.5, 0, 0], ["Er", "3b", 0, 0, 0.5], ["Y", "9d", 0.5, 0, 0.5], ["Se", "6c", 0, 0, 0.2287], ["Se", "18h", 0.1656, 0.8344, 0.5617]]}}, "notes_on_the_results": {"notes": ["Through its 6 Se, Er shares edges with 6 Y. Through its 6 Se, Y shares edges with 2 Er and 4 Y. That count leaves out Cs.", "No moments survive from a start with parallel spins.", "Whether the band gap is direct is left open, since the calculated cell is nearly 4 copies of a smaller one, whose bands it folds together."], "on_the_method": {"known_error": "On compounds with a large volume per atom in our tests, it missed measured formation enthalpies by 0.06 eV per atom and volumes by 1.7% on average. Its competing phases and elements may have used any of our builds. Put on one zero, their energies agreed within 0.13 meV per atom in nine of ten, but about one magnetic run in fifty ended in another state."}}, "run_times": {"relaxation_and_ground_state": ["The learned potential PET-OMat, first guess at the structure, which DFT may not use (16 atoms): 7 s on 4 vCPUs (Intel Xeon).", "Our DFT code, r²SCAN+rVV10 single point (16 atoms, 25 k-points, spin-polarised): 31 s on 4 vCPUs (Intel Xeon).", "Our DFT code, r²SCAN+rVV10 single point (16 atoms, 108 k-points): 11 s on 16 vCPUs (Intel Xeon).", "Our DFT code, r²SCAN+rVV10 relaxation (16 atoms, 25 k-points, 4 steps): 9 s on 16 vCPUs (Intel Xeon).", "Our DFT code, r²SCAN+rVV10 single point with band energies (16 atoms, 25 k-points, bands at 28 k-points): 10 s on 16 vCPUs (Intel Xeon).", "Our DFT code, r²SCAN+rVV10 single point with band energies (16 atoms, 25 k-points, bands at 3 k-points): 20 s on 4 vCPUs (Intel Xeon).", "Together these used 12 vCPU-minutes."]}}